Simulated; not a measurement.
{"formula": "Mg2Si2AsP3", "space_group": "C2", "property": "point defect", "of": {"defect": "O on P's site", "site": ["P", "2b", 0, 0.7171, 0.5]}, "method": {"name": "HSE06 supercell at one k-point, with the atoms held where r²SCAN left them after a search in PBEsol, and corrected for its size", "program": "VASP 6.6.1, with our DFT code for the band gap and the permittivities, and pydefect 0.10.1 for the correction", "known_error": "Twenty donors' levels were 0.13 eV from measured ones on average, but the eight deeper than 0.1 eV were 0.3 off and the worst 1.2."}, "notes": ["Charges from +1 to −1 were calculated, in a supercell of 48 atoms whose images lie 10.5 Å apart. There, at one mean-value k-point, away from Γ, VASP relaxed eleven defect structures with PBEsol, and then, with r²SCAN, the best at each charge that the defect held. A relaxation stops, often at its first step in the second functional, once it is predicted to gain under 4 meV more in the first or 8 meV in the second, and that gain is counted. One that runs out of steps may have up to 50 meV left. The size correction (after Kumagai and Oba) uses a static permittivity of 10.2 to 10.6 by axis. Of two sites it is on the one that is lowest at a charge of +1, by 0.08 eV in PBEsol. Its other charges were started only there, and on another site its levels may differ.", "Only the nearest neighbours are listed, so longer bonds may be left out.", "The remaining notes are on the crystal's structure and ground state.", "The gap in r²SCAN is typically 20 to 30% too narrow, by our tests."], "values": {"host_band_gap_eV": 1.93, "stable_charges": [1, 0, -1], "transition_levels": [{"charges": "+1/0", "above_valence_band_eV": 1.16, "below_conduction_band_eV": 0.77}, {"charges": "0/-1", "above_valence_band_eV": 1.41, "below_conduction_band_eV": 0.52}]}, "structure": {"cell": {"a": 11.771, "b": 5.752, "c": 5.788, "beta": 118.86}, "sites": [["Mg", "4c", 0.129, 0, 0.8723], ["Si", "4c", 0.127, 0.512, 0.3821], ["As", "2a", 0, 0.2937, 0], ["P", "2b", 0, 0.7171, 0.5], ["P", "4c", 0.2502, 0.2594, 0.7063]], "relaxed_in": "r²SCAN", "starting_structure": "a calculated one from the Open Quantum Materials Database"}, "ground_state": {"method": "r²SCAN", "program": "our DFT code", "energy_above_hull_meV_per_atom": 3, "magnetic_order": "none"}, "notes_on_the_results": {"notes": ["VASP then ran HSE06 on three of the defect's structures and on the perfect cell, with the atoms held. Those are the states that were stable in r²SCAN or might become so, and the hybrid hasn't tested any other charge. The valence-band top is the perfect cell's highest level, moved by r²SCAN's step from its k-point to the true top, and the gap of 1.9 eV is HSE06's by our DFT code.", "As the Fermi level rises through the gap, the defect's charge goes from +1 to 0, then −1. (+1/0) lies 1.16 eV above the valence-band top and 0.77 eV below the conduction-band bottom. (0/−1) lies 1.41 eV above the valence-band top and 0.52 eV below the conduction-band bottom.", "Counting from the valence-band top, the study from r²SCAN's energies, in the same gap, has (+1/0) at 1.12 eV; (0/−1) at 1.45 eV.", "At a charge of +1, it has 1 Si at 1.68 Å and 2 Mg at 2.05 to 2.08 Å, where P had 2 Si at 2.25 Å and 2 Mg at 2.54 Å (of which 1 Si is now 3.40 Å away), and lies 0.6 Å off the site. At a charge of 0, with one unpaired electron and 52% of the atoms' spin on one Si, it has 1 Si at 1.68 Å and 2 Mg at 2.05 Å, where P had 2 Si at 2.25 Å and 2 Mg at 2.54 Å (of which 1 Si is now 3.20 Å away), and lies 0.7 Å off the site. At a charge of −1, it has 1 Si at 1.66 Å and 2 Mg at 2.02 to 2.05 Å, where P had 2 Si at 2.25 Å and 2 Mg at 2.54 Å (of which 1 Si is now 3.11 Å away), and lies 0.9 Å off the site, and one Mg atom has moved 0.9 Å towards the defect's site."]}, "run_times": {"this_property": ["Our DFT code, r²SCAN single point (8 atoms, 60 k-points): 11 s on 4 vCPUs (AMD EPYC).", "Our DFT code, HSE06 single point with band energies (8 atoms, 60 k-points, bands at 4 k-points): 62 s on 16 vCPUs (AMD EPYC).", "Our DFT code, r²SCAN single point with band energies (8 atoms, 5×5×5 k-mesh, bands at 4 k-points): 10 s on 4 vCPUs (AMD EPYC).", "Our DFT code, r²SCAN DFPT Γ-point phonons, permittivity and Born charges with their ground state (8 atoms, 96 k-points, further k-points of its own for the field's response): 38 s on 16 vCPUs (AMD EPYC).", "pydefect, finite-size charge corrections, 12 runs: 2 to 3 s each on 4 vCPUs (AMD EPYC), summing to 33 s.", "Its runs, timed or not, include those on the perfect crystal, and the semilocal search for the defect's structures."]}}